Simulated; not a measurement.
{"formula": "LaMo6S8", "space_group": "R-3", "property": "phonon spectrum", "method": {"name": "harmonic phonons by finite displacements in r²SCAN", "program": "The DFT code for the forces and phonopy 4.13 for the interpolation, with our own scripts for the force constants and sums", "known_error": "In our tests on crystals that r²SCAN makes metals without moments, the entropy at 298 K was typically 2% from the measured one and at worst 13% too low (13 crystals), the highest optical frequency at Γ, without any longitudinal shift, typically 4% and at worst 14% (14), and the zone's boundary wasn't tested."}, "notes": ["The force constants are from frozen waves at 4 distinct wavevectors, on a superlattice that is at least 13 Å across.", "The electrons are smeared by 0.15 eV, which weakens any anomaly that comes from the Fermi surface.", "The sums over the modes are given whether or not the crystal survives to each temperature, and leave out anharmonicity, thermal expansion and the electrons' part.", "The k-points can move a metal's low modes far: in our tests a denser mesh raised one by half in one metal, and made a large imaginary one real in another.", "An instability that the Fermi surface causes between the calculated wavevectors could be missed, as could a weak one to a uniform strain.", "The Debye temperature is that of a Debye spectrum with the same mean frequency, and can lie far from the usual one, which rests on the sound waves.", "The dispersion's lines are in the reciprocal axes of the conventional cell, and run from Γ up to the wave that doubles the primitive cell. A point with * is interpolated, which is least sure for the lowest branches, and can make a real mode imaginary.", "Wavevectors q are in the reciprocal axes of the conventional cell."], "structure": {"cell": {"a": 9.2, "c": 11.549}, "sites": [["La", "3a", 0, 0, 0], ["Mo", "18f", 0.0152, 0.1734, 0.4045], ["S", "6c", 0, 0, 0.2446], ["S", "18f", 0.0039, 0.3761, 0.2508]], "relaxed_in": "r²SCAN", "starting_structure": "a calculated one from the Materials Project"}, "values": {"has_imaginary_modes": false, "highest_frequency_cm-1": 437, "optical_frequencies_at_gamma_cm-1": [61, 61, 118, 118, 132, 137, 156, 156, 192, 192, 201, 214, 229, 229, 233, 233, 256, 258, 258, 262, 266, 266, 267, 273, 278, 278, 281, 281, 285, 296, 302, 302, 309, 309, 339, 355, 355, 359, 359, 364, 424, 437], "frequencies_at_zone_boundary_cm-1": {"q = (1/2, 0, 1/2)": [52, 54, 59, 64, 91, 104, 105, 117, 130, 146, 164, 171, 196, 208, 213, 226, 228, 234, 238, 251, 252, 258, 262, 263, 264, 271, 274, 277, 278, 282, 283, 290, 292, 300, 304, 308, 316, 345, 350, 356, 356, 363, 365, 425, 435], "q = (0, 1/2, 1)": [54, 57, 72, 86, 95, 102, 109, 112, 136, 142, 158, 165, 186, 209, 210, 221, 228, 237, 240, 244, 251, 254, 260, 266, 268, 271, 275, 279, 279, 285, 286, 290, 293, 301, 305, 311, 317, 345, 351, 351, 358, 363, 366, 422, 435], "q = (0, 0, 3/2)": [56, 56, 89, 89, 114, 118, 118, 119, 120, 120, 129, 167, 167, 206, 213, 213, 235, 239, 239, 245, 246, 255, 255, 266, 266, 275, 275, 276, 279, 284, 293, 293, 295, 304, 304, 319, 319, 350, 351, 351, 360, 360, 361, 422, 430]}, "dispersion_cm-1": {"(ζ, 0, 0)": {"ζ = 0": [0, 0, 0, 61, 61, 118, 118, 132, 137, 156, 156, 192, 192, 201, 214, 229, 229, 233, 233, 256, 258, 258, 262, 266, 266, 267, 273, 278, 278, 281, 281, 285, 296, 302, 302, 309, 309, 339, 355, 355, 359, 359, 364, 424, 437], "ζ = 3/4*": [53, 56, 77, 82, 86, 102, 109, 123, 135, 142, 143, 174, 182, 206, 215, 222, 230, 235, 241, 247, 250, 252, 255, 266, 267, 273, 276, 279, 281, 283, 286, 290, 293, 302, 304, 313, 316, 346, 350, 353, 359, 361, 364, 421, 435], "ζ = 3/2": [54, 57, 72, 86, 95, 102, 109, 112, 136, 142, 158, 165, 186, 209, 210, 221, 228, 237, 240, 244, 251, 254, 260, 266, 268, 271, 275, 279, 279, 285, 286, 290, 293, 301, 305, 311, 317, 345, 351, 351, 358, 363, 366, 422, 435]}, "(ζ, ζ, 0)": {"ζ = 0": [0, 0, 0, 61, 61, 118, 118, 132, 137, 156, 156, 192, 192, 201, 214, 229, 229, 233, 233, 256, 258, 258, 262, 266, 266, 267, 273, 278, 278, 281, 281, 285, 296, 302, 302, 309, 309, 339, 355, 355, 359, 359, 364, 424, 437], "ζ = 1/3*": [55, 56, 57, 76, 93, 97, 110, 123, 133, 147, 155, 172, 187, 209, 213, 222, 229, 240, 241, 246, 247, 256, 260, 265, 269, 270, 273, 277, 280, 282, 286, 288, 294, 302, 305, 310, 315, 345, 350, 354, 357, 363, 365, 422, 436], "ζ = 1/2": [54, 57, 72, 86, 95, 102, 109, 112, 136, 142, 158, 165, 186, 209, 210, 221, 228, 237, 240, 244, 251, 254, 260, 266, 268, 271, 275, 279, 279, 285, 286, 290, 293, 301, 305, 311, 317, 345, 351, 351, 358, 363, 366, 422, 435]}, "(0, 0, ζ)": {"ζ = 0": [0, 0, 0, 61, 61, 118, 118, 132, 137, 156, 156, 192, 192, 201, 214, 229, 229, 233, 233, 256, 258, 258, 262, 266, 266, 267, 273, 278, 278, 281, 281, 285, 296, 302, 302, 309, 309, 339, 355, 355, 359, 359, 364, 424, 437], "ζ = 3/4*": [49, 49, 71, 71, 90, 108, 108, 125, 127, 145, 145, 184, 184, 204, 222, 222, 225, 237, 237, 249, 253, 253, 253, 265, 265, 273, 279, 279, 279, 286, 286, 287, 292, 302, 302, 314, 314, 344, 352, 352, 360, 360, 363, 422, 435], "ζ = 3/2": [56, 56, 89, 89, 114, 118, 118, 119, 120, 120, 129, 167, 167, 206, 213, 213, 235, 239, 239, 245, 246, 255, 255, 266, 266, 275, 275, 276, 279, 284, 293, 293, 295, 304, 304, 319, 319, 350, 351, 351, 360, 360, 361, 422, 430]}}, "density_of_states": {"bin_width_cm-1": 25, "percent_of_modes": [0, 1, 6, 4, 6, 5, 3, 3, 6, 10, 15, 14, 9, 3, 10, 0, 2, 2]}, "mean_frequency_cm-1": 241, "mean_frequency_by_element_cm-1": {"La": 81, "Mo": 224, "S": 273}, "debye_temperature_of_the_mean_frequency_K": 461, "widest_gap_cm-1": 55, "branch_groups": [{"branches": 37, "range_cm-1": [0, 319], "kinetic_energy_percent": {"S": 48, "Mo": 44}}, {"branches": 6, "range_cm-1": [339, 366], "kinetic_energy_percent": {"S": 78, "Mo": 22}}, {"branches": 2, "range_cm-1": [421, 437], "kinetic_energy_percent": {"S": 85, "Mo": 14}}], "zero_point_energy_meV_per_atom": 44.7, "vibrational_free_energy_meV_per_atom": {"50 K": 44, "100 K": 42, "200 K": 29, "298 K": 7, "600 K": -101, "1000 K": -304}, "vibrational_entropy_J_per_K_mol_atoms": {"50 K": 2.0, "100 K": 6.9, "200 K": 17.5, "298 K": 25.7, "600 K": 42.0, "1000 K": 54.5}, "isochoric_heat_capacity_J_per_K_mol_atoms": {"50 K": 3.9, "100 K": 10.9, "200 K": 19.2, "298 K": 22.0, "600 K": 24.2, "1000 K": 24.7}, "isochoric_specific_heat_at_298_K_J_per_g_K": 0.34, "mean_on_site_force_constant_N_per_m": {"La": 68, "Mo": 327, "S": 155}, "rms_displacement_along_one_axis_at_298_K_Å": {"La": 0.112, "Mo": 0.065, "S": 0.081}, "rms_displacement_along_one_axis_at_0_K_Å": {"La": 0.042, "Mo": 0.032, "S": 0.048}, "rms_displacement_by_axis_at_298_K_Å": {"La": {"c": 0.068, "perpendicular to c": 0.129}, "Mo": {"c": 0.062, "perpendicular to c": 0.066}, "S": {"c": 0.078, "perpendicular to c": 0.082}}}, "ground_state": {"method": "r²SCAN", "program": "dft", "energy_above_hull_meV_per_atom": 0, "magnetic_order": "none"}, "notes_on_the_results": {"notes": ["The zone's boundary is listed only where a wave doubles the cell. The softest mode there has 71% of its kinetic energy on Mo and 29% on S, and moves the atoms mostly perpendicular to c.", "The remaining notes are on the crystal's structure and ground state.", "The ground state's Fermi level lies about 0.2 eV below a gap of about 1.1 eV, with 1 hole between them for every 15 atoms."]}, "run_times": {"this_property": ["r²SCAN single point, 73 runs: from 17 s (15 atoms, 432 k-points) to 4.1 min (30 atoms, 216 k-points) on 16 vCPUs, summing to 2.8 h.", "phonopy, phonon spectrum and thermal properties from given force constants (15 atoms): 2 s on 4 vCPUs (AMD EPYC).", "phonopy, phonon density of states from given force constants (15 atoms): 1 s on 4 vCPUs (AMD EPYC).", "phonopy, phonon dispersion from given force constants (15 atoms): 2 s on 4 vCPUs (AMD EPYC).", "Together these used 45 vCPU-hours."]}}